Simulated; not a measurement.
{"formula": "GaCr4Te8", "space_group": "F-43m", "property": "magnetic moments under pressure", "method": {"name": "r²SCAN+rVV10, from cells of slightly less and more volume with the shape and atoms relaxed, at 0 K", "program": "dft", "known_error": "In our tests of r²SCAN on three strongly magnetic metals, the net moment's fall with pressure was within 12% of the measured one in two of them, but three times too small in YFe₂, and in 29 crystals whose d ln m/d ln V was 1 or more, another meta-GGA found no magnetic order in half, and typically differed by a factor of two in the rest."}, "notes": ["The values leave out spin–orbit coupling.", "The remaining notes are on the crystal's structure and ground state.", "r²SCAN+rVV10 can give a metal moments that are too large, or that the real one lacks, and can choose the wrong order."], "structure": {"cell": {"a": 11.22}, "sites": [["Ga", "4a", 0, 0, 0], ["Cr", "16e", 0.3817, 0.3817, 0.3817], ["Te", "16e", 0.1352, 0.1352, 0.1352], ["Te", "16e", 0.6212, 0.6212, 0.6212]], "relaxed_in": "r²SCAN+rVV10", "starting_structure": "a calculated one, made by putting other elements into a structure from the Materials Project or the Crystallography Open Database and relaxing it with the learned potential PET-OMat"}, "values": {"log_moment_slope_with_log_volume": 0.59, "hydrostatic_bulk_modulus_GPa": 43.0}, "ground_state": {"method": "r²SCAN+rVV10", "program": "dft", "energy_above_hull_meV_per_atom": 8, "magnetic_order": "ferromagnetic"}, "notes_on_the_results": {"notes": ["With 2% less and more volume (steps of 0.02 in ln V), and the shape and atoms relaxed, in the same magnetic order, the pressure changes by +0.90 and −0.82 GPa, which is a bulk modulus of 43.0 GPa.", "The integral of the spin density's size, which is 1.23 μB per atom, changes by −1.17% when squeezed and by +1.18% when stretched, so d ln m/d ln V is 0.59. The net moment changes by −0.017 and +0.013 μB per formula unit."]}, "run_times": {"this_property": ["r²SCAN+rVV10 relaxation in a fixed cell, 3 runs (13 atoms, 7×7×7 k-mesh, spin-polarised): from 67 s (4 steps) to 1.8 min (5 steps) on 16 vCPUs (Intel Xeon), summing to 4.2 min."]}}